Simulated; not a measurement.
{"formula": "C6H6BrClKNO3S", "space_group": "P2_1/c", "property": "relaxed structure and formation energy", "method": {"name": "r²SCAN+rVV10", "program": "dft", "known_error": "On molecular and organic crystals with hydrogen in our tests, none with a Hubbard U, it put 14 formation energies 0.1 eV per atom below their measured enthalpies, and made volumes 5% too small, on average. Its competing phases and elements may have used any of our builds. Put on one zero, their energies agreed within 0.13 meV per atom in nine of ten, but about one magnetic run in fifty ended in another state."}, "notes": ["The hull is built from a list of measured and predicted phases of these elements, in the same method. Most of those were relaxed by a learned potential and then loosely by DFT, which in a few left the potential's cell as it was.", "The formation energy leaves out zero-point energy, which matters with so much hydrogen.", "An organic compound can lie far above the hull and still keep, since its bonds change only over high barriers.", "The groups are judged by their atoms' distances, and leave out bonds to metals.", "A label such as C1 counts that element's sites, in the structure's order.", "Our list of phases has no other structure of this formula, so none was compared.", "The gap in r²SCAN+rVV10 is typically 20 to 30% too narrow, by our tests."], "structure": {"cell": {"a": 15.489, "b": 9.92, "c": 6.65, "beta": 99.96}, "sites": [["K", "4e", 0.0591, 0.1147, 0.3779], ["C", "4e", 0.266, 0.0569, 0.8823], ["C", "4e", 0.3067, 0.1819, 0.8936], ["C", "4e", 0.3065, 0.5566, 0.3174], ["C", "4e", 0.3896, 0.1944, 0.8419], ["C", "4e", 0.3889, 0.5448, 0.264], ["C", "4e", 0.4298, 0.0807, 0.779], ["O", "4e", 0.0511, 0.7021, 0.8617], ["O", "4e", 0.099, 0.0047, 0.7673], ["O", "4e", 0.1441, 0.1667, 0.047], ["N", "4e", 0.1617, 0.5897, 0.5932], ["H", "4e", 0.0782, 0.6645, 0.7521], ["H", "4e", 0.0971, 0.7416, 0.4381], ["H", "4e", 0.2743, 0.2694, 0.9427], ["H", "4e", 0.2747, 0.6542, 0.3124], ["H", "4e", 0.4221, 0.2086, 0.3504], ["H", "4e", 0.4219, 0.6324, 0.2168], ["S", "4e", 0.1609, 0.0392, 0.951], ["Br", "4e", 0.2452, 0.5649, 0.8394], ["Cl", "4e", 0.4651, 0.5938, 0.7767]], "relaxed_in": "r²SCAN+rVV10", "before_relaxation": {"source": "a measured one from the Crystallography Open Database", "space_group": "P2_1/c", "cell": {"a": 15.596, "b": 10.188, "c": 6.765, "beta": 99.95}, "sites": [["K", "4e", 0.0597, 0.1196, 0.3785], ["C", "4e", 0.2633, 0.0577, 0.875], ["C", "4e", 0.3023, 0.1771, 0.8859], ["C", "4e", 0.3035, 0.5525, 0.3146], ["C", "4e", 0.3844, 0.1906, 0.8361], ["C", "4e", 0.3852, 0.5398, 0.263], ["C", "4e", 0.4245, 0.0829, 0.7777], ["O", "4e", 0.0513, 0.7034, 0.863], ["O", "4e", 0.0976, 0.0053, 0.7645], ["O", "4e", 0.1413, 0.1607, 0.0369], ["N", "4e", 0.161, 0.5874, 0.5831], ["H", "4e", 0.072, 0.692, 0.761], ["H", "4e", 0.089, 0.747, 0.422], ["H", "4e", 0.274, 0.2499, 0.9267], ["H", "4e", 0.2761, 0.6338, 0.3086], ["H", "4e", 0.4115, 0.2279, 0.3427], ["H", "4e", 0.4133, 0.6121, 0.2194], ["S", "4e", 0.1589, 0.0378, 0.9434], ["Br", "4e", 0.2443, 0.5618, 0.8198], ["Cl", "4e", 0.4704, 0.5964, 0.7758]]}}, "values": {"formation_energy_eV_per_atom": -0.43, "energy_above_hull_meV_per_atom": 347, "cohesive_energy_eV_per_atom": 4.45, "band_gap_eV": 3.2, "gap_is_direct": false, "least_direct_gap_eV": 3.22, "density_g_per_cm3": 2.16, "volume_Å3_per_atom": 12.58, "magnetic_order": "none", "covalent_groups_of_non_metals_per_formula_unit": {"C6H4BrClNO2S": 1, "H2O": 1}, "dimensions_of_bonding": 2, "is_polar": false, "nearest_neighbours_Å": {"O–H": 0.98, "C–H": 1.08, "C–C": 1.39, "O–S": 1.46, "N–S": 1.59, "C–Cl": 1.74, "N–Br": 1.92, "K–O": 2.68}, "neighbours": {"K": "7 O (6 at 2.68 to 2.80 and 1 at 3.15 Å) and 1 Br at 3.44 Å", "C1": "2 C at 1.39 Å (121° apart) and 1 S at 1.77 Å", "C2, C3, C4 and C5": "1 H at 1.08 Å and 2 C at 1.39 Å (C–C–C 119 to 120°)", "C6": "2 C at 1.39 Å (122° apart) and 1 Cl at 1.74 Å", "O1": "2 H at 0.98 Å (104° apart) and 3 K (1 at 2.77, 1 at 2.80 and 1 at 3.15 Å, the nearest two 100° apart)", "O2 and O3": "1 S at 1.46 Å and 2 K at 2.68 to 2.80 Å", "N": "1 S at 1.59 Å and 1 Br at 1.92 Å (S–N–Br 110°)", "H1 and H2": "1 O at 0.98 Å, facing 1 N at 1.95 to 1.99 Å (O–H···N 163 to 164°)", "H3, H4, H5 and H6": "1 C at 1.08 Å", "S": "2 O at 1.46 Å, 1 N at 1.59 Å and 1 C at 1.77 Å", "Br": "1 N at 1.92 Å and 1 K at 3.44 Å", "Cl": "1 C at 1.74 Å"}, "shortest_distances_of_other_pairs_Å": {"K–N": 3.36, "K–K": 3.49, "K–S": 3.56}, "lowest_mixture_of_other_formulas": [{"formula": "NH4Cl", "space_group": "P-43m", "share_of_atoms": 0.3, "formation_energy_eV_per_atom": -0.706, "structure_is_from": "the Materials Project"}, {"formula": "C", "share_of_atoms": 0.25}, {"formula": "CO2", "space_group": "Pa-3", "share_of_atoms": 0.15, "formation_energy_eV_per_atom": -1.384, "structure_is_from": "the Materials Project"}, {"formula": "H2O", "space_group": "R-3", "share_of_atoms": 0.15, "formation_energy_eV_per_atom": -1.067, "structure_is_from": "the Materials Project"}, {"formula": "KBr", "space_group": "Fm-3m", "share_of_atoms": 0.1, "formation_energy_eV_per_atom": -1.979, "structure_is_from": "the Materials Project"}, {"formula": "S", "share_of_atoms": 0.05}], "energy_above_that_mixture_meV_per_atom": 347}, "measured": ["Measured at an unlisted temperature: a = 15.596 Å, b = 10.188 Å, c = 6.765 Å and β = 99.95° (Gowda et al., Acta Crystallographica E, 2011; COD 2230618). The relaxed volume is 5.0% smaller. In the measured cell, the relaxed fractional coordinates put every atom but H within 0.14 Å of its measured place, and every H within 0.31 Å. A measured place of H is often rough, above all where it was found with X-rays, which hardly see H and put it too near the atom that it is bonded to.", "Measured: volume 13.23 Å³/atom (293 K, diffraction)."], "notes_on_the_results": {"notes": ["DFT reaches this structure both by itself and after a learned potential has taken the relaxation's first steps. No distortion of lower symmetry was looked for, except any that an order of spins or orbitals brings, so the crystal may be unstable against one.", "The strongest bonds, judged by their lengths, form layers, and the shortest contact between those is H–H at 2.64 Å. Between atoms other than H it is C–Cl at 3.44 Å.", "The formation energy is relative to bcc K, graphite, O₂ molecules, N₂ molecules, H₂ molecules, orthorhombic S₈, solid Br₂ and Cl₂ molecules.", "No moments survive from a start with parallel spins.", "The band gap is indirect, from the zone-boundary point k = (0.5, 0, −0.5) to Γ. The least direct gap lies at Γ. Here k is in the reciprocal axes of the conventional cell."]}, "run_times": {"relaxation_and_ground_state": ["The learned potential PET-MAD, first guess at the structure, which DFT may not use (80 atoms): 39 s on 4 vCPUs (AMD EPYC).", "r²SCAN+rVV10 single point, 2 runs (80 atoms, 12 k-points, spin-polarised): 21 to 26 s each on 16 vCPUs (AMD EPYC).", "r²SCAN+rVV10 relaxation, 4 runs (80 atoms): from 24 s (6 k-points, 6 steps) to 50 s (12 k-points, 12 steps) on 16 vCPUs (AMD EPYC), summing to 2.2 min.", "r²SCAN+rVV10 single point with band energies, 2 runs (80 atoms, 12 k-points): 25 s (bands at 20 k-points) and 44 s (bands at 46 k-points) on 16 vCPUs (AMD EPYC).", "Together these used 69 vCPU-minutes."]}}